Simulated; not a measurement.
{"formula": "TmNi4In", "space_group": "F-43m", "property": "surface energy and work function", "of": {"face": "(1 0 0)", "termination": "half a plane of Tm, with 2 Ni at 0.86 Å beneath it as cut"}, "method": {"name": "r²SCAN on a slab", "program": "our DFT code", "known_error": "In our r²SCAN tests, work functions were 0.2 eV too low on average and up to 0.7 (37 faces of 16 crystals), and five elements' mean surface energies within 21% of measurement; compounds' are untested."}, "notes": ["The slab has no spin, so any moment that Ni would take up at the face is left out.", "The surface stress is rough: in our test on one face of a metal, it went from 0.8 to 1.9 N/m with the mesh and the thickness.", "The cut leaves half of one plane on each side, and a face that ends in a whole plane can have very different values.", "The cut breaks 25.0 Tm–Ni (2.88 Å), 16.6 Ni–In (2.87 Å), 16.6 Ni–Ni (2.43 Å) and 8.3 Tm–In (3.00 Å) bonds per nm², for the two new faces together.", "The slab is bare and stoichiometric. A learned potential (PET-OMat) chose its cut and starting positions, from which r²SCAN relaxed it. A reconstruction may have been missed, and no other thickness was tried.", "The remaining notes are on the crystal's structure and ground state.", "Tm is calculated as trivalent, with its 4f electrons held in the core, so their moment and levels are left out. Its PAW file is pslibrary's, regenerated with an added f projector that was set by agreement with VASP."], "structure": {"cell": {"a": 6.934}, "sites": [["Tm", "4a", 0, 0, 0], ["Ni", "16e", 0.6241, 0.6241, 0.6241], ["In", "4c", 0.25, 0.25, 0.25]], "relaxed_in": "r²SCAN", "starting_structure": "a measured one from the Crystallography Open Database", "slab": {"atoms": 60, "thickness_A": 17.3, "surface_cell": {"a": 6.93, "b": 6.93, "gamma": 90.0}}}, "values": {"surface_energy_J_per_m2": 1.82, "work_function_eV": 3.36, "tensile_surface_stress_averaged_over_directions_N_per_m": 2.1, "outer_atoms_move_out_from_slab_middle_A": {"Tm": -0.26}}, "ground_state": {"method": "r²SCAN", "program": "our DFT code", "energy_above_hull_meV_per_atom": 0, "magnetic_order_without_4f_moments": "none"}, "run_times": {"this_property": ["The learned potential PET-OMat, first guess at the structure, which DFT may not use (6 atoms): 8 s on 4 vCPUs (Intel Xeon).", "The learned potential PET-OMat, screening and relaxations of candidate slabs, 3 runs (at most 112 atoms): from 44 s (1 face) to 2.7 min (7 faces) on 16 vCPUs (AMD EPYC), summing to 4.2 min.", "Our DFT code, r²SCAN relaxation in a fixed cell, 5 runs (cell with vacuum): from 25 s (24 atoms, 64 k-points, 4 steps) to 3.2 min (48 atoms, 40 k-points, 4 steps) on 16 vCPUs, summing to 8.6 min.", "Our DFT code, r²SCAN single point, 7 runs: from 46 s (24 atoms, 144 k-points, cell with vacuum) to 6.2 min (48 atoms, 84 k-points, cell with vacuum) on 16 vCPUs (Intel Xeon), summing to 19 min.", "Our DFT code, r²SCAN single point, 2 runs (6 atoms): 2.4 min (2,448 k-points) and 4.7 min (2,592 k-points) on 4 vCPUs (Intel Xeon).", "Together these used 8.9 vCPU-hours.", "These runs were for 5 cuts of its faces together."]}}